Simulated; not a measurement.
{"formula": "PuI3", "space_group": "R-3", "property": "magnetic ordering temperature, exchange couplings and magnons", "method": {"name": "r²SCAN+rVV10 fit to collinear orders' energies, with a classical Monte Carlo", "program": "The DFT code and UppASD 6.0.2", "known_error": "Our tests had too few crystals with such spins to give its error."}, "notes": ["These values belong to the calculated collinear order, which may well not be the real one, and another order would have others.", "The couplings are from the energies of collinear orders, with the relaxed crystal held. 14 runs were made, in cells of up to 32 atoms. The k-meshes have 16 to 64 points. The order's distortion, which is averaged out of the structure, is left out of these runs too. It lowers the calculated order, so the model can understate that order's stability and its ordering temperature.", "The Curie–Weiss temperature is much rougher than an ordering temperature, and can have the wrong sign where couplings compete.", "With the same couplings, quantum spins S would have mean-field and Curie–Weiss temperatures (S + 1)/S times as large as these classical ones.", "The remaining notes are on the crystal's structure and ground state.", "A partly filled 5f shell has several states in r²SCAN, and a calculation can end in one that is up to 0.1 eV per atom above the lowest, with another gap and another ranking of the magnetic orders.", "r²SCAN puts the filled 5f levels of plutonium too high and the empty ones too low, so the real gap may be much wider than r²SCAN's, as it was by 1.5 to 2 eV in our tests of three dioxides.", "With spin–orbit coupling a gap in r²SCAN+rVV10 is usually too narrow, so it needn't be nearer the real one than the gap without.", "r²SCAN+rVV10 can choose the wrong magnetic order, or give one to a crystal that really has none."], "caution": "Some of these results are doubtful; see the notes after them.", "structure": {"cell": {"a": 7.703, "c": 20.757}, "sites": [["Pu", "6c", 0, 0, 0.1663], ["I", "18f", 0.001, 0.3394, 0.4151]], "relaxed_in": "r²SCAN+rVV10", "starting_structure": "a calculated one from the Alexandria database"}, "values": {"neel_temperature_K": null}, "ground_state": {"method": "r²SCAN+rVV10", "program": "dft", "energy_above_hull_meV_per_atom": 9, "magnetic_order": "antiferromagnetic"}, "notes_on_the_results": {"notes": ["The fit is too poor for any of the figures below to be given as a value. Such a misfit comes from couplings of more than two spins, from orbitals that are filled differently in different orders, or from longer couplings than could be fitted.", "They are fitted to E = −Σ J e·e over pairs of unit vectors, so a positive J favours parallel spins. There are 6 couplings, out to 8.9 Å, which take in those of longer bonds. Of the couplings, 3 are too small to tell from none, and taken as none. The fit misses the energies by 20 meV per spin, where those energies span 210 meV per spin. The spins are Pu 5.0 μB, by the orders' net moments. Spin–orbit coupling is left out, and the functional describes the f moments of Pu badly, so what follows may be far from the truth.", "The chief couplings in meV, each with the first atom's number of such neighbours and how their spins lie: Pu–Pu +45.1 (3 at 4.45 Å, 67% opposed), −22.9 (6 at 7.70 Å, 67% opposed), +16.0 (3 at 8.89 Å, parallel).", "All of one atom's couplings add up to: Pu +48.7 meV. In such a sum each counts as positive where it favours this order. In the model, parallel spins lie 1.3 meV per spin above this order, with the structure held.", "Cooled in UppASD, the model ends in a spiral or canted state, 13 meV per spin below this order. That gain is 34.9% of the cooled state's energy. In that state the Pu–Pu pairs at 7.70 Å that are opposed in this order have a mean cosine of 0.00, and the Pu–Pu pairs at 7.70 Å that are parallel in this order have a mean cosine of −1.00. The gain is under twice what the fit misses its own energies by, so it doesn't show which state is really lower.", "In a classical Monte Carlo (UppASD) the cooled state orders at 44 K, against 289 K in mean field. That state isn't the collinear order that was calculated. In one direction its order has next to no stiffness, since its layers or chains are hardly coupled or since couplings cancel, and a lone layer or chain of such spins never quite orders. So the Monte Carlo's figure is only an estimate: the temperature at which the order spreads across the finite sample that was simulated, or across one of its layers. Whether and where the real crystal orders would depend on its anisotropy and on quantum fluctuations, which are left out. The Curie–Weiss temperature is +178 K for these classical spins.", "The remaining notes are on the crystal's structure and ground state.", "The crystal lies 9 meV per atom above another structure of this formula, one from the Materials Project in space group Cmcm.", "The ground state's moments on plutonium are the spins alone, without the orbital moments that spin–orbit coupling brings. The real moments on plutonium, and their order, may be quite different, or they may vanish.", "In its magnetic order, a distortion strains the crystal by up to 0.6% and shifts atoms by up to 0.02 Å, which is averaged out in the structure that is given.", "The ground state's band edges weren't searched for again with spin–orbit coupling, so its gap with that may be too wide."]}, "run_times": {"this_property": ["r²SCAN+rVV10 single point, 12 runs (spin-polarised): from 38 s to 20 min (both of those: 16 atoms, 32 k-points) on 16 vCPUs, summing to 61 min.", "r²SCAN+rVV10 single point, 2 runs (8 atoms, 4×4×4 k-mesh, spin-polarised): 77 s to 4.7 min each on 4 vCPUs (Intel Xeon).", "UppASD, classical Heisenberg Monte Carlo temperature scan with the model's ground state (4 spins and 24 couplings per cell, supercells of some thousands of spins): 6.0 min on 16 vCPUs (AMD EPYC).", "Together these used 18 vCPU-hours."]}}